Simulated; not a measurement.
{"conductor": "TiSi2 (C54)", "space_group": "Fddd (70)", "shape": "a free-standing wire along [100]", "atoms_in_the_bare_cut's_repeat": "Ti3Si6", "nominal_diameter_nm_at_r²SCAN's_lattice": 0.58, "series": ["The wires of TiSi2 (C54) along [100]"], "about": "The ballistic conductance counts the channels that are open along the current, with the atoms at rest. It's the most that this perfect periodic structure could pass, with ideal contacts, and isn't a resistivity: a real line conducts far less once it's longer than a mean free path, and roughness can scatter its surface's states most.", "method": "Plane-wave PAW DFT in VASP, in r²SCAN, PBEsol and RPBE, at 450 eV, with the datasets Si and Ti_pv, about 11 Å of vacuum and no dipole correction. The structure is r²SCAN's, and in PBEsol and RPBE it's scaled evenly to that method's own bulk volume, without being relaxed again. The self-consistent run, which gives the work function, has a Gaussian smearing of 0.06 eV, and k-points that span 60 Å or more. In its fixed potential we took the bands and their slopes at 56 k-points in r²SCAN, on a mesh that is 4 times as fine near the Fermi level. Our own script then continued each level linearly across its cell of that mesh, found the chemical potential at 300 K, and averaged the number of open channels over the electrons' energies. The bulk's values are calculated likewise, along the same direction. The nominal diameter and cross-section are those of a cylinder that holds the conductor's atoms at the bulk's mean volume for an atom. The excess energy is at 0 K, over as much of the bulk crystal as its atoms make. 1 fΩ m² is 10⁻¹⁵ Ω m², and one quantum is 77.5 µS.", "structure_found_by": "Of the round cuts of about this diameter through the crystal, we took the one that breaks the fewest bonds for its girth and keeps near the formula, by a count of bonds and not by DFT. It keeps r²SCAN's bulk lattice along its axis, in the shortest repeat. PBEsol relaxed all its atoms, both as cut and from a shaken start with no symmetry. The shaken one ended no lower, to within 5 meV, so r²SCAN then relaxed the other. Longer repeats and other packings weren't searched, so it needn't be the lowest form, and a real wire might reconstruct or break up. r²SCAN's relaxation has 0.1 eV of smearing, and k-points that span 40 Å or more. With those it also tried a start with parallel moments and one with mixed signs. The cell is 0.066 eV lower with moments, so it was relaxed again with them, and the other methods start from those. Each method's final run also started from larger moments, whose state is taken, with no further relaxation, if it's over 3 meV lower. r²SCAN was also searched again with its final run's settings, from parallel and mixed moments, and the lowest settled state is taken if it's over 3 meV lower, in that method alone and with no further relaxation. Another magnetic order may be lower still.", "tests": "Our sums gave free electrons' exact conductance within 1% in one, two and three dimensions, but they can miscount at a node or a small gap, usually upwards, unless the mesh there is very fine. Several metals' bulk conductances are within about 1% of those that a second code, our DFT code, gave by another method, and CoSi's and CuAl2's within 3%. A finer mesh moved most tested bulks' by at most about 1%. In six wires, of Cu, Ru, Mo, NiAl, CoSi and NbAs, a cutoff of 600 eV, 5 Å more vacuum or denser k-points in the self-consistent run moved r²SCAN's conductance by at most 1.3%, its excess energy by 0.2% and its work function by 0.09 eV (2%). Two other settings matter more. ", "lab_check": "The conductance hasn't been checked against measurements. The work functions missed our check, on 24 clean faces of ten elements, in films of 1.5 nm or more, against Derry, Kern and Worth's recommended values (as arXiv:1902.07811 quotes them). On average r²SCAN's were 0.28 eV (5.9%) off, PBEsol's 0.20 eV (4.2%) and RPBE's 0.41 eV (8.7%), mostly too low, where our mark was 5%. Their changes between faces were 38 to 43% off, against a mark of 35%, though about 89% had the right sign.", "doubts": ["Some of these results are doubtful; see the notes after them."], "results": {"r²SCAN": {"ballistic_conductance_along": {"[100]": {"in_quanta_of_2e2_over_h": 0.0074, "per_area_of_the_cross_section_per_fOhm_m2": 0.0022, "the_bulk's_per_fOhm_m2": 0.669, "over_the_bulk's": 0.0033, "quanta_with_the_chemical_potential_shifted_by_eV": {"-0.2": 0.909, "-0.1": 0.107, "+0.1": 0.18, "+0.2": 1.12}, "conductivity_over_the_bulk's_if_all_states_had_one_lifetime": 0.0011}}, "gap_eV": 0.27, "density_of_states_at_the_chemical_potential_per_eV_and_atom_of_the_conductor": 0.0043, "the_bulk's_density_of_states": 0.356, "work_function_eV": 4.03, "excess_energy_eV_per_atom": 1.116, "excess_energy_per_nominal_surface_J_m2": 1.85, "moments_in_the_atoms'_spheres_muB": {"least": -0.03, "most": 0.84, "sum": 1.51}}, "PBEsol": {"lengths_scaled_by": 0.9958, "ballistic_conductance_along": {"[100]": {"in_quanta_of_2e2_over_h": 0.371, "per_area_of_the_cross_section_per_fOhm_m2": 0.11, "the_bulk's_per_fOhm_m2": 0.672, "over_the_bulk's": 0.164, "quanta_with_the_chemical_potential_shifted_by_eV": {"-0.2": 0.882, "-0.1": 0.928, "+0.1": 1.38, "+0.2": 1.64}, "percent_in_the_up_spin": 48, "conductivity_over_the_bulk's_if_all_states_had_one_lifetime": 0.039}}, "gap_eV": 0.08, "density_of_states_at_the_chemical_potential_per_eV_and_atom_of_the_conductor": 0.268, "the_bulk's_density_of_states": 0.38, "work_function_eV": 4.02, "excess_energy_eV_per_atom": 1.276, "excess_energy_per_nominal_surface_J_m2": 2.13, "moments_in_the_atoms'_spheres_muB": {"least": -0.01, "most": 0.62, "sum": 1.37}}, "RPBE": {"lengths_scaled_by": 1.0101, "ballistic_conductance_along": {"[100]": {"in_quanta_of_2e2_over_h": 0.0672, "per_area_of_the_cross_section_per_fOhm_m2": 0.0194, "the_bulk's_per_fOhm_m2": 0.661, "over_the_bulk's": 0.0293, "quanta_with_the_chemical_potential_shifted_by_eV": {"-0.2": 0.819, "-0.1": 0.604, "+0.1": 1.07, "+0.2": 1.87}, "conductivity_over_the_bulk's_if_all_states_had_one_lifetime": 0.0071}}, "gap_eV": 0.19, "density_of_states_at_the_chemical_potential_per_eV_and_atom_of_the_conductor": 0.0547, "the_bulk's_density_of_states": 0.397, "work_function_eV": 3.88, "excess_energy_eV_per_atom": 0.995, "excess_energy_per_nominal_surface_J_m2": 1.62, "moments_in_the_atoms'_spheres_muB": {"least": -0.02, "most": 0.65, "sum": 1.45}}}, "agreement_on_the_conductance_per_area": {"[100]": {"range_across_methods_as_percent_of_their_mean": 246, "it_is": "below the bulk's in every method"}}, "inside_the_wire": {"about": "In r²SCAN.", "a_bond_joins_atoms_of_the_ideal_cut_within_A": 3.06, "percent_of_the_bulk's_bonds_lost": 40, "mean_change_in_a_bond's_length_percent": -0.9, "widest_distance_across_between_nuclei_A": 5.5, "percent_of_atoms_that_lost_a_bond": 100}, "structure_in_r²SCAN": {"repeat_A": [[4.7813, 0.0, 0.0]], "currents'_directions": {"[100]": [1.0, 0.0, 0.0]}, "atoms_A": [["Si", 1.173, 4.499, 8.335], ["Si", -0.088, 4.353, 6.023], ["Ti", 2.402, 3.46, 6.146], ["Ti", 3.547, 5.667, 7.925], ["Si", 4.108, 2.925, 8.06], ["Si", 0.037, 2.038, 5.879], ["Si", 1.485, 5.995, 6.363], ["Si", 1.141, 6.801, 8.624], ["Ti", 1.734, 2.062, 8.116]], "their_moments_muB": [-0.03, -0.02, 0.06, 0.67, -0.01, 0.0, 0.01, -0.01, 0.84]}, "notes_on_the_results": {"doubts": ["An atom moved by 1.0 Å from the ideal cut, so this has partly rebuilt itself, and may no longer have the named faces or the crystal's packing.", "It has moments in r²SCAN, unlike the bulk in these runs. r²SCAN tends to overestimate a metal's moments, so they may be too large or spurious.", "In r²SCAN, PBEsol and RPBE it has a gap, so only thermal carriers conduct, and their number is very unsure, as these functionals usually underestimate gaps. The work function is then counted from within that gap.", "In r²SCAN a start from larger moments didn't settle or gave no result."]}, "run_times": ["r²SCAN relaxation of a bulk crystal, in VASP, 2 runs (6 atoms): 101 to 345 s each on 16 vCPUs (AMD EPYC).", "r²SCAN bands of a bulk crystal, in VASP (6 atoms): 865 s on 32 vCPUs (AMD EPYC).", "PBEsol relaxation of a bulk crystal, in VASP, 2 runs (6 atoms): 52 to 232 s each on 16 vCPUs (AMD EPYC).", "PBEsol bands of a bulk crystal, in VASP (6 atoms): 338 s on 32 vCPUs (Intel Xeon).", "RPBE relaxation of a bulk crystal, in VASP, 2 runs (6 atoms): 48 to 154 s each on 16 vCPUs (AMD EPYC).", "RPBE bands of a bulk crystal, in VASP (6 atoms): 447 s on 32 vCPUs (AMD EPYC).", "PBEsol relaxation of a wire, in VASP, 2 runs (9 atoms): 267 to 403 s each on 16 vCPUs (AMD EPYC).", "r²SCAN relaxation of a wire, in VASP, 2 runs (9 atoms): 320 to 667 s each on 16 vCPUs (AMD EPYC).", "r²SCAN single point of a wire, in VASP, 5 runs (9 atoms): 183 to 4,065 s each on 16 vCPUs (AMD EPYC, Intel Xeon).", "r²SCAN relaxation of a wire, in VASP, which ended unfinished, 2 runs (9 atoms): 835 to 987 s each on 16 vCPUs (AMD EPYC).", "r²SCAN bands of a wire, in VASP (9 atoms): 1,437 s on 16 vCPUs (AMD EPYC).", "r²SCAN single point of a bulk crystal, in VASP (6 atoms): 610 s on 16 vCPUs (AMD EPYC).", "PBEsol bands of a wire, in VASP (9 atoms): 513 s on 16 vCPUs (Intel Xeon).", "PBEsol single point of a wire, in VASP (9 atoms): 93 s on 16 vCPUs (Intel Xeon).", "PBEsol single point of a bulk crystal, in VASP (6 atoms): 148 s on 16 vCPUs (AMD EPYC).", "RPBE bands of a wire, in VASP (9 atoms): 542 s on 16 vCPUs (Intel Xeon).", "RPBE single point of a wire, in VASP (9 atoms): 72 s on 16 vCPUs (AMD EPYC).", "RPBE single point of a bulk crystal, in VASP (6 atoms): 197 s on 16 vCPUs (AMD EPYC)."]}